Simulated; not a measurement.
{"formula": "Pt11In5", "space_group": "P2/m", "property": "orbital make-up of the electronic states", "method": {"name": "r²SCAN, with Löwdin's projections of the states", "program": "our DFT code", "known_error": "In our tests on 61 crystals, our DFT code and VASP agreed within 0.05 eV on a centre and 1 point on a share nine times in ten, but another choice of orbitals often changes a share by 10 to 60% of itself, and typically moves a centre by 0.1 eV, or by 0.3 for an early metal's d and 0.7 for a metal's p."}, "notes": ["Our DFT code projects the states on free atoms' orbitals, made orthogonal by Löwdin's method, and our own script averages over energy, so counts and shares are approximate.", "A shell's centre is the mean energy of the middle 80% of its filled states, over all its element's atoms, and its marks are the means around their 10% and 90% points. Its count includes its share of the bonds, so a formally empty shell has one too.", "Energies are from the Fermi level, and states are counted down to −12 eV, or −17 for In 5s and In 5p. A shell may have gaps between its marks, so its centre is a mean and needn't be a level. Weight in a distant band can pull a mark far out, and the centre too.", "Densities of states are of both spins, and are converged to about 5%, except beside narrow peaks and in dips. Those at the Fermi level are averaged over about 0.1 eV, so beside a steep edge they take in its tail.", "The rest of the states lies in shells that aren't named, such as most elements' outer s, or in no orbital, as between the atoms. Most metals' empty p shells aren't projected on, so their neighbours' counts and shares take in part of that weight.", "These states are calculated without spin–orbit coupling, which would split In 5p and Pt 5d."], "structure": {"cell": {"a": 5.693, "b": 4.077, "c": 11.4, "beta": 92}, "sites": [["Pt", "1a", 0, 0, 0], ["Pt", "1c", 0, 0, 0.5], ["Pt", "1d", 0.5, 0, 0], ["Pt", "2m", 0.0204, 0, 0.247], ["Pt", "2m", 0.4835, 0, 0.747], ["Pt", "2n", 0.2482, 0.5, 0.8799], ["Pt", "2n", 0.2747, 0.5, 0.3827], ["In", "1g", 0.5, 0, 0.5], ["In", "2n", 0.2126, 0.5, 0.6394], ["In", "2n", 0.257, 0.5, 0.1262]], "relaxed_in": "r²SCAN", "starting_structure": "a calculated one from the Materials Project"}, "values": {"filled_shells": {"Pt 5d": {"electrons_per_atom": 9.0, "centre_eV": -3.1, "lower_mark_eV": -5.3, "upper_mark_eV": -1.0}, "In 5s": {"electrons_per_atom": 1.1, "centre_eV": -6.58, "lower_mark_eV": -9.4, "upper_mark_eV": -0.9}, "In 5p": {"electrons_per_atom": 2.1, "centre_eV": -4.65, "lower_mark_eV": -8.0, "upper_mark_eV": -1.3}}, "states_at_the_fermi_level_per_eV_per_atom": 0.44, "mean_states_per_eV_per_atom_in_ranges_from_the_fermi_level": {"−1.5 to 0 eV": 0.82, "−0.3 to 0 eV": 0.56, "0 to 0.3 eV": 0.27, "0 to 1.5 eV": 0.29}, "shares_at_the_fermi_level_percent": {"Pt 5d": 80, "In 5p": 8, "In 5s": 6, "the rest": 6}, "states_at_the_fermi_level_per_eV_per_atom_of_its_element": {"Pt 5d": 0.51, "In 5s": 0.085, "In 5p": 0.11}}, "ground_state": {"method": "r²SCAN", "program": "our DFT code", "energy_above_hull_meV_per_atom": 18, "magnetic_order": "none"}, "notes_on_the_results": {"notes": ["Within 1.5 eV of the Fermi level the density of states, per eV and atom and averaged over about 0.1 eV, is highest (1.31) at the lower end of that range. Within 1.5 eV of the Fermi level it is lowest (0.11) at +0.35 eV."]}, "run_times": {"this_property": ["Our DFT code, r²SCAN single point with density of states (16 atoms, 162 k-points, 1,152-point k-mesh for the density of states): 2.1 min on 16 vCPUs (Intel Xeon)."]}}